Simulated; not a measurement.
{"formula": "PuO(OH)", "space_group": "P2_1/m", "property": "band gap", "method": {"name": "HSE06, without phonons or spin–orbit coupling", "program": "dft", "known_error": "We have no test on such magnets, and in our tests on four magnetic dioxides of actinides HSE06 missed the measured gap by 0.3 eV on average."}, "notes": ["Spin–orbit coupling, which is left out, splits a partly filled f shell, and may change this gap markedly.", "Coordinates of k are in the reciprocal axes of the conventional cell.", "The remaining notes are on the crystal's structure and ground state.", "A partly filled 5f shell has several states in r²SCAN, and a calculation can end in one that is up to 0.1 eV per atom above the lowest, with another gap and another ranking of the magnetic orders.", "r²SCAN puts the filled 5f levels of plutonium too high and the empty ones too low, so the real gap may be much wider than r²SCAN's, as it was by 1.5 to 2 eV in our tests of three dioxides.", "r²SCAN can choose the wrong magnetic order, or give one to a crystal that really has none."], "caution": "The crystal's structure or ground state is in some doubt; see the notes after the results.", "values": {"band_gap_eV": 2.75, "gap_type": "indirect", "valence_top_at": "zone-boundary point k = (0.5, 0, 0)", "conduction_bottom_at": "Γ", "least_direct_gap_eV": 2.91, "least_direct_gap_at": "Γ", "band_gap_with_spin_orbit_eV": null}, "structure": {"cell": {"a": 4.361, "b": 3.81, "c": 6.254, "beta": 106.55}, "sites": [["Pu", "2e", 0.1788, 0.25, 0.3064], ["O", "2e", 0.7379, 0.25, 0.4601], ["O", "2e", 0.7457, 0.25, 0.9381], ["H", "2e", 0.5213, 0.25, 0.9296]], "relaxed_in": "r²SCAN", "starting_structure": "a calculated one from the Open Quantum Materials Database"}, "ground_state": {"method": "r²SCAN", "program": "dft", "energy_above_hull_meV_per_atom": 123, "band_gap_eV": 0.79, "band_gap_with_spin_orbit_eV": 0.67, "magnetic_order": "antiferromagnetic"}, "notes_on_the_results": {"notes": ["HSE06 with spin–orbit coupling isn't set up here for magnets. The change that the coupling makes in r²SCAN would leave a gap of 2.63 eV, but what it does to this partly filled shell there needn't hold in HSE06.", "The remaining notes are on the crystal's structure and ground state.", "The ground state's moments on plutonium are the spins alone, without the orbital moments that spin–orbit coupling brings. The real moments on plutonium, and their order, may be quite different, or they may vanish.", "Against the structure on which the magnetic orders were first compared, the lowest one's relaxation strains the crystal by up to 2.3% and shifts atoms by up to 0.09 Å."]}, "run_times": {"this_property": ["HSE06 single point with band energies, 2 runs (8 atoms, 80 k-points, bands at 5 k-points, spin-polarised): 77 s to 3.0 min each on 16 vCPUs.", "PBEsol+U single point, 2 runs (8 atoms, 24 k-points, spin-polarised): 10 to 16 s each on 4 vCPUs (Intel Xeon).", "PBEsol+U search for the lowest filling of the orbitals (8 atoms, 24 k-points, spin-polarised, light settings): 64 s on 4 vCPUs (Intel Xeon).", "Together these used 74 vCPU-minutes."]}}